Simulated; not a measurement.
{"formula": "La2(CN2)NCl", "space_group": "Cmmm", "property": "electronic permittivity and Born charges", "method": {"name": "HSE06 perturbation theory, with the ions held, on the structure from r²SCAN", "program": "dft", "known_error": "In our tests of HSE06 on 19 crystals without moments, the electronic permittivity was typically 2% from the measured one, and at worst 35% too low."}, "notes": ["The indices and the reflectance, at normal incidence, hold well below the gap and above the vibrations, and the polarisability is by Clausius and Mossotti's relation. A single permittivity is a mean over directions, and the single index and the reflectance follow from the mean electronic permittivity. The principal indices are listed lowest first, and the birefringence is their spread.", "Tensors have x along a and y in the plane of a and b, and a Born tensor is that of the atom at its site's listed position, with a row for each direction of the field. An element's sites are numbered in the structure's order.", "The structure's stability wasn't tested in HSE06.", "The remaining notes are on the crystal's structure and ground state.", "The gap in r²SCAN is typically 20 to 30% too narrow, by our tests."], "values": {"electronic_permittivity": 4.5, "refractive_index": 2.12, "principal_refractive_indices": [2.077, 2.109, 2.179], "birefringence": 0.101, "reflectance_below_the_gap": 0.129, "electronic_polarisability_Å3_per_formula_unit": 16.4, "electronic_permittivity_tensor": [[4.45, 0, 0], [0, 4.75, 0], [0, 0, 4.32]], "born_charges_e": [{"site": "La1", "mean": 4.0, "tensor": [[3.11, 0, 0], [0, 3.48, 0], [0, 0, 5.42]]}, {"site": "La2", "mean": 3.96, "tensor": [[4.5, 0, 0], [0, 4.32, 0], [0, 0, 3.04]]}, {"site": "C", "mean": 2.19, "tensor": [[2.37, -3.16, 0], [-3.22, 4.3, 0], [0, 0, -0.11]]}, {"site": "N1", "mean": -3.73, "tensor": [[-3.5, 0, 0], [0, -3.35, 0], [0, 0, -4.32]]}, {"site": "N2", "mean": -2.5, "tensor": [[-2.56, 1.75, 0], [1.65, -3.63, 0], [0, 0, -1.3]]}, {"site": "Cl", "mean": -1.42, "tensor": [[-1.36, 0, 0], [0, -1.48, 0], [0, 0, -1.42]]}]}, "structure": {"cell": {"a": 9.632, "b": 13.447, "c": 3.945}, "sites": [["La", "4g", 0.2116, 0, 0], ["La", "4j", 0, 0.3619, 0.5], ["C", "4e", 0.25, 0.25, 0], ["N", "4h", 0.3441, 0, 0.5], ["N", "8p", 0.1729, 0.3225, 0], ["Cl", "4j", 0, 0.1227, 0.5]], "relaxed_in": "r²SCAN", "starting_structure": "a measured one from the Crystallography Open Database"}, "ground_state": {"method": "r²SCAN", "program": "dft", "energy_above_hull_meV_per_atom": 0, "magnetic_order": "none"}, "run_times": {"this_property": ["HSE06 single point (14 atoms, 24 k-points): 18 s on 16 vCPUs (AMD EPYC).", "HSE06 DFPT permittivity and Born charges with their ground state (14 atoms, 24 k-points, further k-points of its own for the field's response): 53 s on 16 vCPUs (AMD EPYC).", "Together these used 19 vCPU-minutes."]}}